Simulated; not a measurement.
{"formula": "LaPS4", "space_group": "P2_1/m", "property": "refractive index and optical absorption", "method": {"name": "r²SCAN+rVV10 by independent particles, moved to HSE06's gap, without excitons, local fields, phonons or spin–orbit coupling", "program": "dft", "known_error": "In our tests on 54 crystals with direct gaps over 1.2 eV, it missed the refractive index measured below the gap by 3% on average, while Abbe numbers were about a quarter too high, and absorption near the edge was often only half the measured."}, "notes": ["Local fields would lower the index and the absorption most for light polarised perpendicular to its layers. In our tests on four layered semiconductors, that index less the one within the layers was 0.2 to 0.6 too high, so a large birefringence may be half the real one, and a small one many times too small or of the wrong sign. r²SCAN+rVV10 misplaces the f levels of La, so the transitions from or to them are unreliable.", "The onsets share the error of HSE06's gap. In our tests on 150 semiconductors to which it gave 1 to 4 eV, HSE06 missed the measured gap by 0.3 eV on average, and was up to about 1 eV too narrow in ionic ones.", "Coordinates of k are in the reciprocal axes of the conventional cell.", "The remaining notes are on the crystal's structure and ground state.", "The gap in r²SCAN+rVV10 is typically 20 to 30% too narrow, by our tests."], "caution": "The crystal's structure or ground state is in some doubt; see the notes after the results.", "structure": {"cell": {"a": 6.738, "b": 6.466, "c": 6.928, "beta": 94.48}, "sites": [["La", "2e", 0.2197, 0.25, 0.4258], ["P", "2e", 0.7098, 0.25, 0.2837], ["S", "2e", 0.4617, 0.25, 0.1063], ["S", "2e", 0.6485, 0.25, 0.5735], ["S", "4f", 0.1118, -0.0003, 0.7601]], "relaxed_in": "r²SCAN+rVV10", "starting_structure": "a calculated one from the Open Quantum Materials Database"}, "values": {"refractive_index_at_long_wavelengths": 2.3, "electronic_permittivity": 5.28, "refractive_index_at_589_nm": 2.4, "refractive_index_at_589_nm_by_polarisation": {"at 6° from c": 2.32, "along b": 2.4, "nearly perpendicular to the bc plane": 2.48}, "birefringence_at_long_wavelengths": 0.127, "birefringence_at_589_nm": 0.152, "abbe_number": 17, "onset_of_direct_absorption_at_1_per_μm_eV": 3.64, "onset_above_band_gap_eV": 0.56, "onset_of_direct_absorption_at_10_per_μm_eV": 4.08, "direct_absorption_at_589_nm_per_μm": 0, "efficiency_of_an_ideal_solar_cell_0.5_μm_thick_by_direct_absorption_percent": 1.2}, "ground_state": {"method": "r²SCAN+rVV10", "program": "dft", "energy_above_hull_meV_per_atom": 48, "magnetic_order": "none"}, "notes_on_the_results": {"notes": ["Every transition is moved up by 0.65 eV, which makes the least direct gap 3.13 eV, as in HSE06. The band gap in HSE06 is 3.09 eV, and without phonons nothing is absorbed between the two.", "The transition across r²SCAN+rVV10's least direct gap, at a point near k = (0.14, 0, −0.42), is weak: its Kane energy 2|p|²/m is 0.01 eV, as a mean over polarisations. The first transition at that point whose mean Kane energy is 1 eV or more lies 1.86 eV higher.", "Direct absorption that is under 1 per μm, but can still matter in a thick piece, begins at the least direct gap of 3.13 eV.", "Some polarisation reaches 1 per μm at 3.36 eV, and at 3.75 eV all of them do, a spread of 0.39 eV. The first polarisation lies along b and the last at 38° from a, 90° apart. In between, the strongest absorption falls back to 1.1 per μm, at 3.52 eV.", "Up to 10 eV, the mean ε₂, smoothed by 0.1 eV, has a peak of 8.1 at 8.0 eV.", "Sunlight (AM1.5G) offers 1.4 mA/cm² above the band gap of 3.09 eV, of which a film 500 nm thick on a mirror, with no reflection at its front, absorbs 0.5. With only the radiative loss of a perfect absorber with that gap, a film's efficiency would be 1.2%.", "The remaining notes are on the crystal's structure and ground state.", "The crystal lies 48 meV per atom above another structure of this formula, one from the Materials Project in space group I4_1/acd."]}, "run_times": {"this_property": ["HSE06 single point with band energies (12 atoms, 36 k-points, bands at 8 k-points): 16 s on 16 vCPUs (AMD EPYC).", "r²SCAN+rVV10 single point with independent-particle optics (12 atoms, 54 k-points, 120 bands, k·p interpolation between the k-points): 72 s on 4 vCPUs (AMD EPYC).", "r²SCAN+rVV10 single point with independent-particle optics (12 atoms, 54 k-points, 1 k-point for the optics, 46 empty bands): 28 s on 4 vCPUs (AMD EPYC).", "Together these used 11 vCPU-minutes."]}}